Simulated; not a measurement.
{"series": "HF splitting across the bonds of amorphous silicon oxycarbide with 9% C and no H", "what_changes": "the bond", "about": "These values are gathered from the members' own records, and the series may have further members that aren't given here. A pair of members is compared in the methods that have both. The methods disagree on it if two put it in opposite orders, each by more than any stated margin, and it's otherwise too close to tell if one is within that margin. Signs are counted likewise. A percentage is null where the mean size is within the margin. Agreement between methods doesn't show that they're right.", "quantities": [{"quantity": "the lowest top over the free gas, in eV", "methods_and_checks": ["Plane-wave PAW DFT in VASP 6.6.1, at Γ, in periodic amorphous cells with no surface, which a learned potential quenched or annealed and DFT relaxed. The learned potential PET-MAD searched the bonds, and r²SCAN+rVV10 repeated a few. The other methods are single points at its structures. A molecule H–Y splits across a bond M–X, to give M–Y and X–H. It reacts, with no second one to help it, and energies have no zero-point term. A top is a path's highest saddle, and its barrier counts from the lowest minimum found before it, inside the film. A lowest value is among the few bonds that DFT repeated, and a typical one is a mean over about three near the potential's median. Energies over the free gas include the strain of making room in a cell of fixed volume, which a surface would spare, and which can outweigh the bonds' own energies in a dense film or for a large molecule. At a metal, Y usually ends among several cations, of which M is only one and needn't be the nearest, so a film's different bonds can give much the same products. In a silicate X may have no second Si, so that the reaction there cuts no bridge between two Si. These reactions missed our thin check against measurements: the lowest energies of reaction were about 1.1 eV (530%) too low, the measured ones lay between our lowest and typical ones, and one of three orders was wrong. In small molecules all four functionals put such tops about 0.2 eV (15%) under CCSD(T)'s, so their agreement doesn't bound the error. A typical value is also unsure by about 0.2 eV (11 to 27%), from the choice of bonds. In films with a metal, a harder search moved values by up to 0.4 eV (about half their size), and a large molecule's typical ones by far more."], "members": [{"member": "Si–C", "r²SCAN+rVV10": 0.72, "r²SCAN": 0.88, "rev-vdW-DF2": 0.82, "PBE0-D3(BJ)": 0.9}, {"member": "Si–O", "r²SCAN+rVV10": -0.04, "r²SCAN": 0.1, "rev-vdW-DF2": 0.07, "PBE0-D3(BJ)": 0.09}], "agreement": {"margin": 0.1, "all methods": {"on_each_member's_sign": {"agree": 1, "disagree": 0, "too_close_to_tell": 1}, "on_each_pair's_order": {"agree": 1, "disagree": 0}}, "r²SCAN against r²SCAN+rVV10": {"on_each_member's_sign": {"agree": 1, "disagree": 0, "too_close_to_tell": 1}, "on_each_pair's_order": {"agree": 1, "disagree": 0}, "mean_difference": 0.15, "mean_absolute_difference_as_percent_of_the_mean_size": 39.5, "mean_absolute_difference_in_changes_between_members_as_percent_of_their_mean_size": 2.6}, "rev-vdW-DF2 against r²SCAN+rVV10": {"on_each_member's_sign": {"agree": 1, "disagree": 0, "too_close_to_tell": 1}, "on_each_pair's_order": {"agree": 1, "disagree": 0}, "mean_difference": 0.105, "mean_absolute_difference_as_percent_of_the_mean_size": 27.6, "mean_absolute_difference_in_changes_between_members_as_percent_of_their_mean_size": 1.3}, "PBE0-D3(BJ) against r²SCAN+rVV10": {"on_each_member's_sign": {"agree": 1, "disagree": 0, "too_close_to_tell": 1}, "on_each_pair's_order": {"agree": 1, "disagree": 0}, "mean_difference": 0.155, "mean_absolute_difference_as_percent_of_the_mean_size": 40.8, "mean_absolute_difference_in_changes_between_members_as_percent_of_their_mean_size": 6.6}}}, {"quantity": "the barrier at the bond with the lowest top, in eV", "methods_and_checks": ["Plane-wave PAW DFT in VASP 6.6.1, at Γ, in periodic amorphous cells with no surface, which a learned potential quenched or annealed and DFT relaxed. The learned potential PET-MAD searched the bonds, and r²SCAN+rVV10 repeated a few. The other methods are single points at its structures. A molecule H–Y splits across a bond M–X, to give M–Y and X–H. It reacts, with no second one to help it, and energies have no zero-point term. A top is a path's highest saddle, and its barrier counts from the lowest minimum found before it, inside the film. A lowest value is among the few bonds that DFT repeated, and a typical one is a mean over about three near the potential's median. Energies over the free gas include the strain of making room in a cell of fixed volume, which a surface would spare, and which can outweigh the bonds' own energies in a dense film or for a large molecule. At a metal, Y usually ends among several cations, of which M is only one and needn't be the nearest, so a film's different bonds can give much the same products. In a silicate X may have no second Si, so that the reaction there cuts no bridge between two Si. These reactions missed our thin check against measurements: the lowest energies of reaction were about 1.1 eV (530%) too low, the measured ones lay between our lowest and typical ones, and one of three orders was wrong. In small molecules all four functionals put such tops about 0.2 eV (15%) under CCSD(T)'s, so their agreement doesn't bound the error. A typical value is also unsure by about 0.2 eV (11 to 27%), from the choice of bonds. In films with a metal, a harder search moved values by up to 0.4 eV (about half their size), and a large molecule's typical ones by far more."], "members": [{"member": "Si–C", "r²SCAN+rVV10": 1.29, "r²SCAN": 1.29, "rev-vdW-DF2": 1.31, "PBE0-D3(BJ)": 1.36}, {"member": "Si–O", "r²SCAN+rVV10": 0.38, "r²SCAN": 0.39, "rev-vdW-DF2": 0.41, "PBE0-D3(BJ)": 0.42}], "agreement": {"margin": 0.1, "all methods": {"on_each_member's_sign": {"agree": 2, "disagree": 0}, "on_each_pair's_order": {"agree": 1, "disagree": 0}}, "r²SCAN against r²SCAN+rVV10": {"on_each_member's_sign": {"agree": 2, "disagree": 0}, "on_each_pair's_order": {"agree": 1, "disagree": 0}, "mean_difference": 0.005, "mean_absolute_difference_as_percent_of_the_mean_size": 0.6, "mean_absolute_difference_in_changes_between_members_as_percent_of_their_mean_size": 1.1}, "rev-vdW-DF2 against r²SCAN+rVV10": {"on_each_member's_sign": {"agree": 2, "disagree": 0}, "on_each_pair's_order": {"agree": 1, "disagree": 0}, "mean_difference": 0.025, "mean_absolute_difference_as_percent_of_the_mean_size": 3.0, "mean_absolute_difference_in_changes_between_members_as_percent_of_their_mean_size": 1.1}, "PBE0-D3(BJ) against r²SCAN+rVV10": {"on_each_member's_sign": {"agree": 2, "disagree": 0}, "on_each_pair's_order": {"agree": 1, "disagree": 0}, "mean_difference": 0.055, "mean_absolute_difference_as_percent_of_the_mean_size": 6.6, "mean_absolute_difference_in_changes_between_members_as_percent_of_their_mean_size": 3.3}}}, {"quantity": "the lowest energy of reaction, in eV", "methods_and_checks": ["Plane-wave PAW DFT in VASP 6.6.1, at Γ, in periodic amorphous cells with no surface, which a learned potential quenched or annealed and DFT relaxed. The learned potential PET-MAD searched the bonds, and r²SCAN+rVV10 repeated a few. The other methods are single points at its structures. A molecule H–Y splits across a bond M–X, to give M–Y and X–H. It reacts, with no second one to help it, and energies have no zero-point term. A top is a path's highest saddle, and its barrier counts from the lowest minimum found before it, inside the film. A lowest value is among the few bonds that DFT repeated, and a typical one is a mean over about three near the potential's median. Energies over the free gas include the strain of making room in a cell of fixed volume, which a surface would spare, and which can outweigh the bonds' own energies in a dense film or for a large molecule. At a metal, Y usually ends among several cations, of which M is only one and needn't be the nearest, so a film's different bonds can give much the same products. In a silicate X may have no second Si, so that the reaction there cuts no bridge between two Si. These reactions missed our thin check against measurements: the lowest energies of reaction were about 1.1 eV (530%) too low, the measured ones lay between our lowest and typical ones, and one of three orders was wrong. In small molecules all four functionals put such tops about 0.2 eV (15%) under CCSD(T)'s, so their agreement doesn't bound the error. A typical value is also unsure by about 0.2 eV (11 to 27%), from the choice of bonds. In films with a metal, a harder search moved values by up to 0.4 eV (about half their size), and a large molecule's typical ones by far more."], "members": [{"member": "Si–C", "r²SCAN+rVV10": -2.62, "r²SCAN": -2.48, "rev-vdW-DF2": -2.15, "PBE0-D3(BJ)": -2.43}, {"member": "Si–O", "r²SCAN+rVV10": -1.91, "r²SCAN": -1.79, "rev-vdW-DF2": -1.45, "PBE0-D3(BJ)": -1.91}], "agreement": {"margin": 0.1, "all methods": {"on_each_member's_sign": {"agree": 2, "disagree": 0}, "on_each_pair's_order": {"agree": 1, "disagree": 0}}, "r²SCAN against r²SCAN+rVV10": {"on_each_member's_sign": {"agree": 2, "disagree": 0}, "on_each_pair's_order": {"agree": 1, "disagree": 0}, "mean_difference": 0.13, "mean_absolute_difference_as_percent_of_the_mean_size": 5.7, "mean_absolute_difference_in_changes_between_members_as_percent_of_their_mean_size": 2.8}, "rev-vdW-DF2 against r²SCAN+rVV10": {"on_each_member's_sign": {"agree": 2, "disagree": 0}, "on_each_pair's_order": {"agree": 1, "disagree": 0}, "mean_difference": 0.465, "mean_absolute_difference_as_percent_of_the_mean_size": 20.5, "mean_absolute_difference_in_changes_between_members_as_percent_of_their_mean_size": 1.4}, "PBE0-D3(BJ) against r²SCAN+rVV10": {"on_each_member's_sign": {"agree": 2, "disagree": 0}, "on_each_pair's_order": {"agree": 1, "disagree": 0}, "mean_difference": 0.095, "mean_absolute_difference_as_percent_of_the_mean_size": 4.2, "mean_absolute_difference_in_changes_between_members_as_percent_of_their_mean_size": 26.8}}}, {"quantity": "a typical top over the free gas, in eV", "methods_and_checks": ["Plane-wave PAW DFT in VASP 6.6.1, at Γ, in periodic amorphous cells with no surface, which a learned potential quenched or annealed and DFT relaxed. The learned potential PET-MAD searched the bonds, and r²SCAN+rVV10 repeated a few. The other methods are single points at its structures. A molecule H–Y splits across a bond M–X, to give M–Y and X–H. It reacts, with no second one to help it, and energies have no zero-point term. A top is a path's highest saddle, and its barrier counts from the lowest minimum found before it, inside the film. A lowest value is among the few bonds that DFT repeated, and a typical one is a mean over about three near the potential's median. Energies over the free gas include the strain of making room in a cell of fixed volume, which a surface would spare, and which can outweigh the bonds' own energies in a dense film or for a large molecule. At a metal, Y usually ends among several cations, of which M is only one and needn't be the nearest, so a film's different bonds can give much the same products. In a silicate X may have no second Si, so that the reaction there cuts no bridge between two Si. These reactions missed our thin check against measurements: the lowest energies of reaction were about 1.1 eV (530%) too low, the measured ones lay between our lowest and typical ones, and one of three orders was wrong. In small molecules all four functionals put such tops about 0.2 eV (15%) under CCSD(T)'s, so their agreement doesn't bound the error. A typical value is also unsure by about 0.2 eV (11 to 27%), from the choice of bonds. In films with a metal, a harder search moved values by up to 0.4 eV (about half their size), and a large molecule's typical ones by far more."], "members": [{"member": "Si–C", "note": "It's over 3 bonds.", "r²SCAN+rVV10": 1.95, "r²SCAN": 2.12, "rev-vdW-DF2": 2.07, "PBE0-D3(BJ)": 2.18}, {"member": "Si–O", "note": "It's over 3 bonds. M and X stay bonded at 3 of them. A doubt at one of them: The path's own end is only 0.14 eV under its top, so the way on to the products' lowest form may pass higher.", "r²SCAN+rVV10": 0.82, "r²SCAN": 1.01, "rev-vdW-DF2": 0.87, "PBE0-D3(BJ)": 1.02}], "agreement": {"margin": 0.1, "all methods": {"on_each_member's_sign": {"agree": 2, "disagree": 0}, "on_each_pair's_order": {"agree": 1, "disagree": 0}}, "r²SCAN against r²SCAN+rVV10": {"on_each_member's_sign": {"agree": 2, "disagree": 0}, "on_each_pair's_order": {"agree": 1, "disagree": 0}, "mean_difference": 0.18, "mean_absolute_difference_as_percent_of_the_mean_size": 13.0, "mean_absolute_difference_in_changes_between_members_as_percent_of_their_mean_size": 1.8}, "rev-vdW-DF2 against r²SCAN+rVV10": {"on_each_member's_sign": {"agree": 2, "disagree": 0}, "on_each_pair's_order": {"agree": 1, "disagree": 0}, "mean_difference": 0.085, "mean_absolute_difference_as_percent_of_the_mean_size": 6.1, "mean_absolute_difference_in_changes_between_members_as_percent_of_their_mean_size": 6.2}, "PBE0-D3(BJ) against r²SCAN+rVV10": {"on_each_member's_sign": {"agree": 2, "disagree": 0}, "on_each_pair's_order": {"agree": 1, "disagree": 0}, "mean_difference": 0.215, "mean_absolute_difference_as_percent_of_the_mean_size": 15.5, "mean_absolute_difference_in_changes_between_members_as_percent_of_their_mean_size": 2.7}}}, {"quantity": "a typical barrier, in eV", "methods_and_checks": ["Plane-wave PAW DFT in VASP 6.6.1, at Γ, in periodic amorphous cells with no surface, which a learned potential quenched or annealed and DFT relaxed. The learned potential PET-MAD searched the bonds, and r²SCAN+rVV10 repeated a few. The other methods are single points at its structures. A molecule H–Y splits across a bond M–X, to give M–Y and X–H. It reacts, with no second one to help it, and energies have no zero-point term. A top is a path's highest saddle, and its barrier counts from the lowest minimum found before it, inside the film. A lowest value is among the few bonds that DFT repeated, and a typical one is a mean over about three near the potential's median. Energies over the free gas include the strain of making room in a cell of fixed volume, which a surface would spare, and which can outweigh the bonds' own energies in a dense film or for a large molecule. At a metal, Y usually ends among several cations, of which M is only one and needn't be the nearest, so a film's different bonds can give much the same products. In a silicate X may have no second Si, so that the reaction there cuts no bridge between two Si. These reactions missed our thin check against measurements: the lowest energies of reaction were about 1.1 eV (530%) too low, the measured ones lay between our lowest and typical ones, and one of three orders was wrong. In small molecules all four functionals put such tops about 0.2 eV (15%) under CCSD(T)'s, so their agreement doesn't bound the error. A typical value is also unsure by about 0.2 eV (11 to 27%), from the choice of bonds. In films with a metal, a harder search moved values by up to 0.4 eV (about half their size), and a large molecule's typical ones by far more."], "members": [{"member": "Si–C", "note": "It's over 3 bonds.", "r²SCAN+rVV10": 2.29, "r²SCAN": 2.3, "rev-vdW-DF2": 2.29, "PBE0-D3(BJ)": 2.36}, {"member": "Si–O", "note": "It's over 3 bonds. M and X stay bonded at 3 of them. A doubt at one of them: The path's own end is only 0.14 eV under its top, so the way on to the products' lowest form may pass higher.", "r²SCAN+rVV10": 1.27, "r²SCAN": 1.3, "rev-vdW-DF2": 1.21, "PBE0-D3(BJ)": 1.35}], "agreement": {"margin": 0.1, "all methods": {"on_each_member's_sign": {"agree": 2, "disagree": 0}, "on_each_pair's_order": {"agree": 1, "disagree": 0}}, "r²SCAN against r²SCAN+rVV10": {"on_each_member's_sign": {"agree": 2, "disagree": 0}, "on_each_pair's_order": {"agree": 1, "disagree": 0}, "mean_difference": 0.02, "mean_absolute_difference_as_percent_of_the_mean_size": 1.1, "mean_absolute_difference_in_changes_between_members_as_percent_of_their_mean_size": 2.0}, "rev-vdW-DF2 against r²SCAN+rVV10": {"on_each_member's_sign": {"agree": 2, "disagree": 0}, "on_each_pair's_order": {"agree": 1, "disagree": 0}, "mean_difference": -0.03, "mean_absolute_difference_as_percent_of_the_mean_size": 1.7, "mean_absolute_difference_in_changes_between_members_as_percent_of_their_mean_size": 5.9}, "PBE0-D3(BJ) against r²SCAN+rVV10": {"on_each_member's_sign": {"agree": 2, "disagree": 0}, "on_each_pair's_order": {"agree": 1, "disagree": 0}, "mean_difference": 0.075, "mean_absolute_difference_as_percent_of_the_mean_size": 4.2, "mean_absolute_difference_in_changes_between_members_as_percent_of_their_mean_size": 1.0}}}, {"quantity": "a typical energy of reaction, in eV", "methods_and_checks": ["Plane-wave PAW DFT in VASP 6.6.1, at Γ, in periodic amorphous cells with no surface, which a learned potential quenched or annealed and DFT relaxed. The learned potential PET-MAD searched the bonds, and r²SCAN+rVV10 repeated a few. The other methods are single points at its structures. A molecule H–Y splits across a bond M–X, to give M–Y and X–H. It reacts, with no second one to help it, and energies have no zero-point term. A top is a path's highest saddle, and its barrier counts from the lowest minimum found before it, inside the film. A lowest value is among the few bonds that DFT repeated, and a typical one is a mean over about three near the potential's median. Energies over the free gas include the strain of making room in a cell of fixed volume, which a surface would spare, and which can outweigh the bonds' own energies in a dense film or for a large molecule. At a metal, Y usually ends among several cations, of which M is only one and needn't be the nearest, so a film's different bonds can give much the same products. In a silicate X may have no second Si, so that the reaction there cuts no bridge between two Si. These reactions missed our thin check against measurements: the lowest energies of reaction were about 1.1 eV (530%) too low, the measured ones lay between our lowest and typical ones, and one of three orders was wrong. In small molecules all four functionals put such tops about 0.2 eV (15%) under CCSD(T)'s, so their agreement doesn't bound the error. A typical value is also unsure by about 0.2 eV (11 to 27%), from the choice of bonds. In films with a metal, a harder search moved values by up to 0.4 eV (about half their size), and a large molecule's typical ones by far more."], "members": [{"member": "Si–C", "note": "It's over 3 bonds.", "r²SCAN+rVV10": -0.21, "r²SCAN": -0.04, "rev-vdW-DF2": 0.05, "PBE0-D3(BJ)": 0.0}, {"member": "Si–O", "note": "It's over 3 bonds. M and X stay bonded at 3 of them.", "r²SCAN+rVV10": 0.24, "r²SCAN": 0.41, "rev-vdW-DF2": 0.33, "PBE0-D3(BJ)": 0.42}], "agreement": {"margin": 0.1, "all methods": {"on_each_member's_sign": {"agree": 1, "disagree": 0, "too_close_to_tell": 1}, "on_each_pair's_order": {"agree": 1, "disagree": 0}}, "r²SCAN against r²SCAN+rVV10": {"on_each_member's_sign": {"agree": 1, "disagree": 0, "too_close_to_tell": 1}, "on_each_pair's_order": {"agree": 1, "disagree": 0}, "mean_difference": 0.17, "mean_absolute_difference_as_percent_of_the_mean_size": 75.6, "mean_absolute_difference_in_changes_between_members_as_percent_of_their_mean_size": 0.0}, "rev-vdW-DF2 against r²SCAN+rVV10": {"on_each_member's_sign": {"agree": 1, "disagree": 0, "too_close_to_tell": 1}, "on_each_pair's_order": {"agree": 1, "disagree": 0}, "mean_difference": 0.175, "mean_absolute_difference_as_percent_of_the_mean_size": 77.8, "mean_absolute_difference_in_changes_between_members_as_percent_of_their_mean_size": 37.8}, "PBE0-D3(BJ) against r²SCAN+rVV10": {"on_each_member's_sign": {"agree": 1, "disagree": 0, "too_close_to_tell": 1}, "on_each_pair's_order": {"agree": 1, "disagree": 0}, "mean_difference": 0.195, "mean_absolute_difference_as_percent_of_the_mean_size": 86.7, "mean_absolute_difference_in_changes_between_members_as_percent_of_their_mean_size": 6.7}}}]}